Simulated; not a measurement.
{"formula": "Sc5Bi2", "space_group": "Cmcm", "property": "electric field gradients and quadrupole couplings", "method": {"name": "r²SCAN", "program": "dft", "known_error": "In our tests on 74 crystals, none a known magnet or with a U, 83 quadrupole couplings lay typically 10% from the measured ones, but small ones can be far off, and in four salts with nearly degenerate d orbitals Fe's Mössbauer splittings were mostly 1.6 to 3 times too large."}, "notes": ["The gradients are for atoms at rest. Vzz is the tensor's principal value of largest size. A coupling is the size of eQVzz/h, for the isotope's tabulated quadrupole moment Q (Stone, IAEA, INDC(NDS)-0833, 2021, and for Bi arXiv:2503.19488). A site's number counts its element's sites in the structure's order. The gradients are calculated with harder PAW data than usual, which can change the gradients at elements other than Bi by about a tenth.", "Spin–orbit coupling is left out, which can move the gradients at and beside Bi. In our tests it moved some heavy elements' by next to nothing, and Bi's in Bi₂Se₃ by over half.", "The gradients are those of the magnetic state, whose order, uneven filling of the orbitals or slight distortion can give a site a gradient or an asymmetry that the structure's symmetry forbids. Where it makes a site's atoms differ, the largest is given. An NQR line leaves out the hyperfine field of that order, which would split it."], "caution": "Some of these results are doubtful; see the notes after them.", "values": {"sites": {"Sc1": {"Vzz_1e21_V_per_m2": -1.88, "asymmetry": 0.85, "isotope": "45Sc", "quadrupole_coupling_size_MHz": 9.98, "highest_NQR_line_MHz": 1.97}, "Sc2": {"Vzz_1e21_V_per_m2": 0.6, "asymmetry": 0.02, "isotope": "45Sc", "quadrupole_coupling_size_MHz": 3.21, "highest_NQR_line_MHz": 0.688}, "Sc3": {"Vzz_1e21_V_per_m2": 1.65, "asymmetry": 0.94, "isotope": "45Sc", "quadrupole_coupling_size_MHz": 8.77, "highest_NQR_line_MHz": 1.7}, "Sc4": {"Vzz_1e21_V_per_m2": -3.19, "asymmetry": 0.03, "isotope": "45Sc", "quadrupole_coupling_size_MHz": 17.0, "highest_NQR_line_MHz": 3.63}, "Sc5": {"Vzz_1e21_V_per_m2": -3.48, "asymmetry": 0.01, "isotope": "45Sc", "quadrupole_coupling_size_MHz": 18.5, "highest_NQR_line_MHz": 3.97}, "Bi1": {"Vzz_1e21_V_per_m2": -1.44, "asymmetry": 0.16, "Vzz_axis": "along b (towards a neighbouring Sc)", "isotope": "209Bi", "quadrupole_coupling_size_MHz": 14.6, "highest_NQR_line_MHz": 2.44}, "Bi2": {"Vzz_1e21_V_per_m2": 0.25, "asymmetry": 0.58, "Vzz_axis": "along a", "isotope": "209Bi", "quadrupole_coupling_size_MHz": 2.55, "highest_NQR_line_MHz": 0.413}}}, "structure": {"cell": {"a": 4.32, "b": 37.02, "c": 4.313}, "sites": [["Sc", "4c", 0, 0.033, 0.25], ["Sc", "4c", 0, 0.25, 0.25], ["Sc", "4c", 0, 0.4664, 0.25], ["Sc", "4c", 0, 0.6081, 0.25], ["Sc", "4c", 0, 0.8229, 0.25], ["Bi", "4c", 0, 0.6889, 0.25], ["Bi", "4c", 0, 0.9045, 0.25]], "relaxed_in": "r²SCAN", "starting_structure": "a calculated one from the Alexandria database"}, "ground_state": {"method": "r²SCAN", "program": "dft", "energy_above_hull_meV_per_atom": 16, "magnetic_order": "ferrimagnetic", "kind_of_order_is_decided_in_this_method": false}, "notes_on_the_results": {"notes": ["At Bi2, a coarser mesh of k-points changes the gradient by 11%.", "By Löwdin's projections, Bi1's p orbital along the axis of Vzz holds 1.38 electrons, and the two across it 1.36 each on average; Bi2's p orbital along the axis of Vzz holds 1.37 electrons, and the two across it 1.38 each on average. These counts move charge from anions to cations, so they compare only between sites with like neighbours, and to about 0.03 electron. In our tests an imbalance of under 0.2 electron followed the gradient poorly.", "At Sc1, Sc2, Sc3, Sc4 and Sc5, a coarser mesh of k-points may change the gradient by up to a quarter, or by 0.04 × 10²¹ V/m² where it is small.", "Where the asymmetry is near 1, Vzz's sign and axis say little.", "The remaining notes are on the crystal's structure and ground state.", "The magnetic order is undecided, since the lowest states are too close to rank with confidence. DFT often gives a metal weak moments that the real one lacks, so this one's may not be real."]}, "run_times": {"this_property": ["r²SCAN single point with electric field gradients, 2 runs (14 atoms, spin-polarised, 800 eV cutoff): 2.2 min (256 k-points) and 4.9 min (675 k-points) on 16 vCPUs (AMD EPYC).", "r²SCAN single point (14 atoms, 336 k-points, spin-polarised): 2.0 min on 16 vCPUs (AMD EPYC).", "Together these used 2.4 vCPU-hours."]}}